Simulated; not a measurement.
{"formula": "YRu2BC", "space_group": "Cmcm", "property": "optical response and colour of a metal", "method": {"name": "r²SCAN", "program": "dft", "known_error": "In our tests on 21 metals, its reflectance near 633 nm missed the measured one by 4 percentage points in the median, but by 19 to 28 in copper, TiN and AuAl₂, and in an earlier test by 38 in VN."}, "notes": ["The spectrum is that of independent particles, without local fields or spin–orbit coupling. The free electrons' damping isn't calculated, but taken as 0.1 eV. The transitions between bands are smeared by 0.1 eV, and their lifetimes, which would smooth peaks and dips, are left out.", "A reflectance is a flat surface's at normal incidence, and the colour is that of its mirror reflection in daylight. They and ε are means over polarisations. The film is free-standing and has that mean ε, and the sunlight is AM1.5G. The sphere is far smaller than the wavelength, and a value for a range is a mean over photon energy.", "The lowest plasmon is taken as the first energy at which ε₁ rises through zero with an ε₂ under 2, or under 5 if that zero is sharp. The strongest peak of energy loss can lie far higher. Over 8 eV ε₁ often grazes zero, so the plasmon can be many eV wide, and another zero could have counted. Its energy hasn't been tested against measurement."], "values": {"unscreened_plasma_energy_of_free_electrons_eV": 3.84, "least_unscreened_plasma_energy_over_polarisations_eV": 2.84, "polarisation_of_plasmon_and_onset": "along a", "lowest_plasmon_eV": 17.69, "interband_onset_eV": null, "reflectance_percent": {"450 nm": 51, "550 nm": 53, "633 nm": 54, "650 nm": 55}, "permittivity_at_633_nm": {"ε1": 0.71, "ε2": 23}, "interband_ε2": {"0.5 eV": 63, "0.75 eV": 39, "1 eV": 33, "1.25 eV": 27, "1.5 eV": 29, "2 eV": 23, "3 eV": 16, "5 eV": 8.1}, "colour_CIELAB": {"L*": 78, "a*": 1, "b*": 2, "C*": 2}, "sunlight_absorbed_by_an_opaque_piece_percent": 41, "daylight_through_a_10_nm_film_percent": 21, "width_of_hyperbolic_range_eV": 0.0, "absorption_of_a_small_sphere_in_water_um2_per_um3": {"400 to 700 nm": 14, "700 to 1350 nm": 5.2}, "mean_interband_ε2_from_800_to_2500_nm": 35}, "structure": {"cell": {"a": 3.562, "b": 10.712, "c": 6.967}, "sites": [["Y", "4c", 0, 0.4508, 0.25], ["Ru", "8f", 0, 0.1708, 0.0649], ["B", "4c", 0, 0.7242, 0.25], ["C", "4a", 0, 0, 0]], "relaxed_in": "r²SCAN", "starting_structure": "a calculated one, made by putting other elements into a structure from the Materials Project or the Crystallography Open Database and relaxing it with the learned potential PET-OMat"}, "ground_state": {"method": "r²SCAN", "program": "dft", "energy_above_hull_meV_per_atom": 48, "magnetic_order": "none"}, "notes_on_the_results": {"notes": ["The free electrons' plasma energy is 3.84 eV (4.3 along a, 2.8 along b and 4.2 along c). The plasmon is given for light polarised along a, where the crystal conducts best. That polarisation's ε₁ first rises through zero at 1.39 eV, but with an ε₂ of 21 that is too damped to count as a plasmon. The lowest zero that is sharp, or has little loss, is the plasmon at 17.69 eV.", "For light polarised along a, the ε₂ of the transitions between bands is already over 1 at 0.3 eV, the lowest energy that is looked at, so no onset is given. A clear window, in which it stays under 1 just above the plasmon, is looked for only where the plasmon lies under 5 eV.", "At 633 nm, by axis, ε is −1.8 + 19i along a, 1.2 + 36i along b and 2.7 + 14i along c. Depending on the polarisation, it reflects 55% along a, 62% along b and 45% along c, a contrast of 17 points.", "The absorption of a small sphere of it in water has no strong, clear peak between 0.5 and 5 eV, but rises to 58 μm² per μm³ by 5 eV. The sphere's plasmon needs ε₁ near −3.5 and a small ε₂.", "From 0.55 eV to 3.89 eV, ε₁ is negative for one polarisation and positive for another, and that is the widest of several such stretches. But to count as hyperbolic it has to be larger in size than ε₂ in both, and no such range is 0.05 eV wide. Within that stretch it comes nearest at 1.21 eV, where ε is −5.0 + 25i along a, 18 + 40i along b and −10 + 21i along c."]}, "run_times": {"this_property": ["r²SCAN single point with independent-particle optics (10 atoms, 432 k-points, 216-point k-mesh for the optics, 125 bands, k·p interpolation between the k-points): 1.7 min on 4 vCPUs (AMD EPYC)."]}}